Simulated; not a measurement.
{"step": "AlF2* → AlF* + F*", "face": "RuAl(110)", "about": "Part of a network of reactions for the thermal atomic layer deposition of RuAl on itself. The slab was cut from the crystal at rev-vdW-DF2's lattice (a = 2.993 Å), and is 6.3 Å thick, with its lowest 50% of atoms held and Al and Ru outermost. In rev-vdW-DF2 its surface energy is 42% above that of the lowest face that was tried, (100), at chemical potentials midway between those of the film's equilibria with its two neighbouring solids. In rev-vdW-DF2's tests of this slab with Cl, CO and an adatom, a finer k-mesh than the energies' moved an energy of adsorption by up to 0.007 eV (0.4%), a wider cell (where the site was the same) by 0.01 eV (0.6%), and more held layers by 0.05 eV (2.7%), where the percentages are of those energies' mean size. The clean slab has no moment in rev-vdW-DF2, but r²SCAN+rVV10 has a magnetic state that is 1 meV an atom lower, which isn't used.", "method": "Plane-wave PAW DFT in our DFT code. rev-vdW-DF2 made the structures and vibrations, from starts that learned potentials proposed, and r²SCAN+rVV10, optB88-vdW and RPBE are single points on those structures. optB88-vdW is close kin to rev-vdW-DF2, so their agreement shows little, and RPBE has no dispersion, so it binds large fragments too weakly. A star marks what is adsorbed. Each fragment is alone in its cell on a clean face, where a film that grows is crowded and rough. Energies are electronic, with no zero-point energy unless they say so. The slab is Al32Ru32, with its lowest 32 atoms held, in a cell of 1.01 nm² by 22.5 Å, with a dipole correction. Its k-mesh is 2×2 shifted for structures and 3×3 for energies, which are extrapolated from a Gaussian smearing of 0.2 eV. Each energy had a search for lower electronic states. rev-vdW-DF2's also tested for a magnet, and the other methods have spin only where it found one. Wavenumbers are with the slab held still, so by the reduced mass the stretch of a bond to one of its atoms is too low, by up to about half where that atom is much the lighter. Reactants and products are each at their lowest found, and apart, from runs that aren't among those timed here. Atoms count as bonded within 1.22 times the sum of their covalent radii plus 0.1 Å, and hollows of different stacking aren't told apart.", "search": "The learned potential PET-MAD began 18 scans and 40 guesses with the bonds half made, and refined the lowest, which it also tried at 24 other places. Another learned potential climbed from 32 copies of the lowest tops. DFT tried 2 of the lowest paths, and a lower one may exist. Moves between sites and conformers are taken to be faster than the step. One calculator jumped between all these structures, which is the likely cause of any warning on its trajectory's energy.", "known_errors": ["Against 15 barriers of small molecules on Ru, Rh, Ir and NiAl, derived from measurements (three are those of functionals that match molecular beams, one of them RPBE), the mean absolute error was 0.41 eV (46% of the mean size) in rev-vdW-DF2, 0.50 (55%) in r²SCAN+rVV10, 0.35 (39%) in optB88-vdW and 0.16 (18%) in RPBE. On average rev-vdW-DF2 put the 7 from the gas 0.56 eV (77%) too low, the 5 splittings on the surface 0.29 eV (31%) too low and the 3 recombinations 0.28 eV (22%) too high. In rev-vdW-DF2, 29 differences between them of over 0.2 eV (0.87 on average) were 58% off, and 86% had the right sign. So rev-vdW-DF2 missed our pass mark (0.2 eV and 25%, with differences under 50% off and 85% right in sign). RPBE met it. Trends between faces are barely tested. No measured case had a halogen, a precursor or a large ligand, or was on Mo or a silicide.", "In all 26 whole reactions that were checked against tabulated enthalpies (of metal halides, carbonyls and RuO₄), all four methods put the way from the gaseous precursor to the film too far uphill, by a mean 1.6 to 1.9 eV a molecule (47% to 57% of the mean size). Their spread doesn't show this error, and how it's shared among the steps is unknown.", "A random 162 steps were searched again on PET-MAD alone, about three times as hard and from another seed. In rev-vdW-DF2 its top was over 0.1 eV lower (about 14% of a typical barrier) in 24, and that much higher in 11. Only 10 of the lower ones were converged saddles that lead to the products, and those were at most 0.5 eV lower.", "As a test of the program alone, VASP made r²SCAN+rVV10 single points on the same structures for 1099 steps of smaller fragments without spin. Its barriers differed from our DFT code's by a mean 0.004 eV (0.6% of their mean size), and by at most 0.03."], "outcome": "The top is a saddle that was converged on DFT's forces, with a negative curvature along its mode. DFT relaxations from its two sides gave the structures before and after it. Those could stop at 0.05 eV/Å, so either may be a shelf and no true minimum.", "top_above_the_reactants_eV": {"rev-vdW-DF2": 0.45, "r²SCAN+rVV10": 0.42, "optB88-vdW": 0.46, "RPBE": 0.47, "range": "0.05 eV, 11% of their mean size (0.04 eV without RPBE)"}, "reaction_energy_eV": {"rev-vdW-DF2": 0.42, "r²SCAN+rVV10": 0.44, "optB88-vdW": 0.44, "RPBE": 0.48, "range": "0.06 eV, 13% of their mean size (0.02 eV without RPBE)", "signs": "agree"}, "rates": {"about": "By transition-state theory, at kT/h over the highest in free energy of the top and the two sides, with no tunnelling, diffusion or count of equivalent paths. Where two fragments meet, a constant is per site, and is to be multiplied by both coverages. The adsorbate's atoms vibrate harmonically on a rigid slab, with imaginary modes and those under 50 cm⁻¹ raised to that, which understates the entropy of what is loosely bound.", "°C": [200, 300, 400], "forward": {"rev-vdW-DF2_zero_point_change_to_the_top_eV": -0.02, "rev-vdW-DF2_prefactor_over_the_top_at_300_°C_per_s": "8.1e+12", "log10_rate_constant_per_s": {"rev-vdW-DF2": [8.3, 9.1, 9.7], "r²SCAN+rVV10": [8.6, 9.4, 9.9], "optB88-vdW": [8.2, 9.1, 9.7], "RPBE": [8.0, 8.9, 9.5], "range": [0.6, 0.5, 0.4], "range_without_RPBE": [0.4, 0.3, 0.2]}}, "backward": {"rev-vdW-DF2_zero_point_change_to_the_top_eV": 0.0, "rev-vdW-DF2_prefactor_over_the_top_at_300_°C_per_s": "3.6e+12", "log10_rate_constant_per_s": {"rev-vdW-DF2": [12.3, 12.3, 12.4], "r²SCAN+rVV10": [12.8, 12.8, 12.8], "optB88-vdW": [12.4, 12.4, 12.4], "RPBE": [12.7, 12.7, 12.7], "range": [0.5, 0.5, 0.4], "range_without_RPBE": [0.5, 0.5, 0.4]}}}, "in_rev-vdW-DF2": {"apart": {"AlF2*": "Al to 2 Al and 2 Ru; F to 1 Al", "AlF*": "Al to 2 Al and 2 Ru", "F*": "F to 2 Al"}, "along_the_path": {"before": {"eV_against_the_top_on_the_structures_mesh": -0.45, "parting_Al1–F3_Å": 1.8, "bonded": "Al to 2 Al and 2 Ru; F to 1 Al"}, "top": {"eV_against_the_top_on_the_structures_mesh": 0.0, "parting_Al1–F3_Å": 2.72, "bonded": "Al to 2 Al and 2 Ru; F to 1 Al"}, "after": {"eV_against_the_top_on_the_structures_mesh": -0.02, "parting_Al1–F3_Å": 3.11, "bonded": "Al to 2 Al and 2 Ru; F to 1 Al"}}, "at_the_top": {"bonds_to_the_slab_Å": {"Al1–Ru(s)": [2.48, 2.48], "Al1–Al(s)": [2.75, 2.85], "F3–Al(s)": [1.78]}, "own_bonds_Å": {"Al1–F2": 1.66}, "bader_charge_e": 0.1, "bader_charges_e": {"Al1": 1.84, "F2": -0.87, "F3": -0.87}, "work_function_eV": {"clean": 4.91, "with_it": 5.64}, "d_band_centre_of_the_bonded_atoms_when_clean_eV": -0.83, "largest_move_of_a_slab_atom_Å": 0.13, "wavenumbers_cm-1": "104i 66 72 85 169 180 231 453 827", "structure_Å": "Al1 0.00 0.00 1.90; F2 -0.10 0.07 3.55; F3 2.22 -1.56 1.66; Al(s) -1.73 1.22 -0.02; Al(s) 1.64 -1.17 0.03; Ru(s) -0.96 -1.28 0.00; Ru(s) 0.88 1.32 0.00"}}, "run_times": ["a search for a fragment's poses with the learned potential PET-MAD (67 atoms): 282 s on 16 vCPUs (AMD EPYC).", "a search for a step's saddles with the learned potential PET-MAD (67 atoms): 244 s on 16 vCPUs (Intel Xeon).", "rev-vdW-DF2 search for a saddle and its ends in our DFT code, with the learned potential PET-MAD choosing the steps (67 atoms): 324 s on 16 vCPUs (AMD EPYC).", "rev-vdW-DF2 relaxation of a slab in our DFT code (64 atoms): 22 s on 16 vCPUs (AMD EPYC).", "rev-vdW-DF2 single point on a slab in our DFT code, with a search for lower electronic states, 3 runs (64 to 67 atoms): 40 to 566 s each on 16 vCPUs (AMD EPYC, Intel Xeon).", "r²SCAN+rVV10 single point on a slab in our DFT code, with a search for lower electronic states, 2 runs (64 to 67 atoms): 60 to 175 s each on 16 vCPUs (AMD EPYC, Intel Xeon).", "optB88-vdW single point on a slab in our DFT code, with a search for lower electronic states, 2 runs (64 to 67 atoms): 28 to 61 s each on 16 vCPUs (AMD EPYC, Intel Xeon).", "RPBE single point on a slab in our DFT code, with a search for lower electronic states, 2 runs (64 to 67 atoms): 22 to 36 s each on 16 vCPUs (Intel Xeon).", "searches for saddles and their ends with a learned potential, and not DFT (67 atoms): 15 s on one shared H100.", "rev-vdW-DF2 force constants of an adsorbate by finite differences in our DFT code (67 atoms): 169 s on 16 vCPUs (AMD EPYC)."]}